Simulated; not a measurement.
{"formula": "InVO4", "space_group": "Cmcm", "property": "point defect", "of": {"defect": "Mg on In's site"}, "method": {"name": "r²SCAN supercell at one k-point, searched from several starting structures in PBEsol, relaxed in VASP, given its energies by single points in our DFT code, corrected for its size, and set against HSE06's band edges", "program": "VASP 6.6.1 for the supercells' structures, with our DFT code for their energies, our DFT code for the band edges and the permittivity, and pydefect 0.10.1 for the correction", "known_error": "Twenty-four acceptors' levels were 0.26 eV from measured ones on average, and mostly too deep, and localised holes were up to 0.8 eV too deep; formation energies were 0.5 eV off for Schottky and Frenkel pairs, nearly all in halides, and a like calculation of neutral oxygen vacancies was 0.8 eV off. All those tests but the oxygen vacancies' had VASP's energies for the supercells, and not our DFT code's. The cells weren't relaxed again in our DFT code, which would usually change the energies only slightly. A capture's relaxation and emission peak are more sensitive to that."}, "notes": ["Charges from +3 to −1 were calculated, in a supercell of 72 atoms whose images lie 9.6 Å apart. There, at one mean-value k-point, away from Γ, VASP relaxed 13 defect structures with PBEsol, and then, with r²SCAN, the best at each charge that the defect held. A relaxation stops, often at its first step in the second functional, once it is predicted to gain under 4 meV more in the first or 8 meV in the second, and that gain is counted. One that runs out of steps may have up to 50 meV left. The size correction (after Kumagai and Oba) uses a static permittivity of 7.9 to 10.8 by axis.", "This Mg has no valence electron left to give once the defect's charge is −1, so at +1 the further holes are on the host's atoms, some of which may have formed a new bond. Only the nearest neighbours are listed, so longer bonds may be left out. In such a compound of V, HSE06's gap may be too wide as well as too narrow, and the levels' depths err with it. The edges' error also passes into the formation energies of charged states, and of those with a shallow or localised carrier.", "The remaining notes are on the crystal's structure and ground state.", "In our tests on thirteen oxides of pentavalent V, the gap in r²SCAN was from 13% narrower than the measured one to 30% wider, and more often wider."], "caution": "Some of these results are doubtful; see the notes after them.", "structure": {"cell": {"a": 5.745, "b": 8.523, "c": 6.645}, "sites": [["In", "4a", 0, 0, 0], ["V", "4c", 0, 0.3599, 0.25], ["O", "8f", 0, 0.248, 0.0458], ["O", "8g", 0.2431, 0.9752, 0.25]], "relaxed_in": "r²SCAN", "starting_structure": "a measured one from the Crystallography Open Database"}, "values": {"host_band_gap_eV": 4.71, "stable_charges": null, "transition_levels": [{"charges": "+1/0", "above_valence_band_eV": null, "below_conduction_band_eV": null}, {"charges": "0/-1", "above_valence_band_eV": null, "below_conduction_band_eV": null}], "formation_energy_with_fermi_level_at_valence_band_top_eV": {"+1": null, "0": 2.21, "-1": 3.12}, "formation_energy_with_fermi_level_in_mid_gap_eV": 0.76, "growth_for_these_energies": {"favours_the_defect": "most", "chemical_potentials_from_elements_at_0_K_eV": {"Mg": -5.54, "In": -3.38}, "in_equilibrium_with": ["O₂ gas at 1000 K and 1 bar", "solid Mg₂V₂O₇ from the Materials Project"]}, "unpaired_electrons": {"+1": null, "0": 1, "-1": 0}, "capture_of_a_carrier": {"charge_before": 0, "captures": "electron", "zero_phonon_line_eV": 3.8, "relaxation_energy_eV": 0.81, "mean_phonon_energy_meV": 69, "huang_rhys_factor": 11.7, "classical_barrier_to_nonradiative_capture_eV": 2.74, "emission_peak_if_radiative_eV": 2.99, "emission_width_at_300_K_eV": 0.6}}, "ground_state": {"method": "r²SCAN", "program": "our DFT code", "energy_above_hull_meV_per_atom": 0, "magnetic_order": "none"}, "notes_on_the_results": {"notes": ["Aligned by the mean electrostatic potential, HSE06's valence-band top lies 0.67 eV below r²SCAN's, and its conduction-band bottom 0.47 eV above r²SCAN's, whose gap is 3.57 eV with the supercell's settings. Unless it is said below, a deep level stays put while those edges move, so its depth changes by that edge's shift.", "The formation energies and levels are from single points in our DFT code with r²SCAN, at the same k-point, on the structures that VASP relaxed: the perfect cell's and the defect's at charges of +1, 0 and −1, and also as the trapped hole distorts it. The elements' energies are our DFT code's too, as the chemical potentials are. The structures, the spins, the orbitals that decide which states count and the relaxation that follows a capture are VASP's. So are r²SCAN's own gap and band edges above, and the energy by which the perfect crystal traps a carrier, which therefore compares only roughly with the energies here.", "The level (+1/0) isn't settled, since if the localised hole comes out too deep, it comes out too near the valence band. At the level (0/−1) the hole is localised on a single O (one with 1 In, 1 Mg and 1 V neighbours). Its energy is taken from the orbital that it empties, in the distorted cell with that orbital filled, since r²SCAN would spread it out, and moves with the valence-band top from r²SCAN to HSE06.", "At a charge of −1, it has 6 O at 2.06 to 2.13 Å, where In had 6 O at 2.14 to 2.18 Å. At a charge of +1, it has 5 O at 1.95 to 2.19 Å, where In had 6 O at 2.14 to 2.18 Å (of which 1 O is now 2.38 Å away), and lies 0.3 Å off the site, and one O atom has moved 1.3 Å off its site. At a charge of 0 the defect has the localised hole. 66% of its orbital is on one O, with 11% on another O nearby. The first O's bond to V, of 1.75 Å, lengthens by 0.10 Å, its bond to Mg, of 2.13 Å, lengthens by 0.10 Å, and its bond to In, of 2.16 Å, lengthens by 0.11 Å.", "At a charge of 0 the defect can capture an electron from the conduction-band bottom, which frees 3.80 eV. The atoms then move, by 2.5 amu^½ Å in mass-weighted distance, and give 0.81 eV to phonons, so the emission peaks at 2.99 eV. Of that relaxation, 0.28 eV is the correction for the cell's size, mostly for the ions' polarisation beyond it. The motion and its forces are only those within the cell. By the forces that set off that motion, the phonons' mean energy is 69 meV, and so the Huang–Rhys factor is 12. That makes the band 0.56 eV wide at half its height in the cold, and 0.60 eV at 300 K. The two states' parabolas cross 2.7 eV up, which is the classical barrier to capture without light. Any error in HSE06's gap passes into these energies. Stiff modes rule the phonons' mean energy, so the Huang–Rhys factor is a lower bound. The electron is taken from its band's edge, though by this method it first traps itself in this crystal, by 0.50 eV, which would lower the zero-phonon line by as much. In our tests in GaN, this method's emission peaks were 0.15 to 0.9 eV too low.", "By this method a hole also traps itself in the perfect crystal, by 0.33 eV, so no more than the rest of its depth binds it to the defect.", "O₂ is taken as no richer than at 1000 K and 1 bar, and all else is at 0 K. With the Fermi level less than 1.59 eV below the conduction-band bottom its energy is below zero, so it would form until it had pushed the Fermi level back.", "With two or more holes, this defect may have a lower structure than the search found, since two O atoms can then bond, and not every pair was tried. So the values that this is likeliest to change aren't given, and the others are for the structures that were found."]}, "run_times": {"this_property": ["Our DFT code, r²SCAN single point, 6 runs: from 9 s (12 atoms, 60 k-points) to 57 s (72 atoms, 1 k-point, spin-polarised) on 4 vCPUs (Intel Xeon), summing to 3.0 min.", "Our DFT code, HSE06 single point with band energies (12 atoms, 45 k-points, bands at 1 k-point): 47 s on 16 vCPUs (Intel Xeon).", "Our DFT code, r²SCAN single point with band energies, 2 runs (12 atoms, 180 k-points): 9 s (bands at 16 k-points) and 18 s (bands at 4 k-points) on 4 vCPUs (Intel Xeon).", "Our DFT code, r²SCAN DFPT Γ-point phonons, permittivity and Born charges with their ground state (12 atoms, 60 k-points, further k-points of its own for the field's response): 28 s on 16 vCPUs (AMD EPYC).", "pydefect, finite-size charge corrections, 19 runs: 2 to 4 s each on 4 vCPUs (AMD EPYC), summing to 55 s.", "Its runs, timed or not, include those on the perfect crystal, and any on an element, but not those behind its hull of competing phases."]}}